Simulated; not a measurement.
{"formula": "MnFe3Si8", "space_group": "P4/mmm", "property": "Raman spectrum", "method": {"name": "harmonic modes at Γ, from force constants by displacements in r²SCAN", "program": "The DFT code, with our own scripts for the modes and their symmetries", "known_error": "In our tests on 8 metals, half of 23 measured Raman lines were met within 2.1%, but three were 13 to 15% off."}, "notes": ["Only a few kinds of bond are examined in naming a mode's motion, so it may also stretch others.", "The lines' areas aren't calculated.", "Scattering by magnons is left out.", "The k-points can move a metal's low modes far: in our tests a denser mesh raised one by half in one metal, and made a large imaginary one real in another.", "The remaining notes are on the crystal's structure and ground state.", "r²SCAN puts the magnetic metals Cr, Fe and Co too low in energy beside many of their compounds, so one that has been made can seem unstable, most of all where that element is among its competing phases.", "r²SCAN can give a metal moments that are too large, or that the real one lacks, and can choose the wrong order."], "caution": "Some of these results are doubtful; see the notes after them.", "structure": {"cell": {"a": 2.699, "c": 20.408}, "sites": [["Mn", "1a", 0, 0, 0], ["Fe", "1b", 0, 0, 0.5], ["Fe", "2g", 0, 0, 0.2508], ["Si", "2h", 0.5, 0.5, 0.0681], ["Si", "2h", 0.5, 0.5, 0.1831], ["Si", "2h", 0.5, 0.5, 0.318], ["Si", "2h", 0.5, 0.5, 0.4326]], "relaxed_in": "r²SCAN", "starting_structure": "a calculated one from the Materials Project"}, "values": {"lines_allowed_by_symmetry": 10, "strongest_line_cm-1": null, "strongest_line_percent_of_area": null, "strongest_line_efficiency_1e-9_per_cm_per_sr": null, "total_efficiency_1e-9_per_cm_per_sr": null, "lines": [{"frequency_cm-1": 79, "symmetry": "Eg", "kinetic_energy_and_motion": "Si 50%, Fe 50%"}, {"frequency_cm-1": 149, "symmetry": "A1g", "kinetic_energy_and_motion": "Fe 54%, Si 46%"}, {"frequency_cm-1": 206, "symmetry": "Eg", "kinetic_energy_and_motion": "Si 100%"}, {"frequency_cm-1": 234, "symmetry": "Eg", "kinetic_energy_and_motion": "Si 100%"}, {"frequency_cm-1": 238, "symmetry": "Eg", "kinetic_energy_and_motion": "Si 100%"}, {"frequency_cm-1": 288, "symmetry": "Eg", "kinetic_energy_and_motion": "Si 50%, Fe 50%; stretches Fe–Si"}, {"frequency_cm-1": 315, "symmetry": "A1g", "kinetic_energy_and_motion": "Si 90%; stretches Si–Si and Fe–Si"}, {"frequency_cm-1": 361, "symmetry": "A1g", "kinetic_energy_and_motion": "Si 72%, Fe 28%; stretches Fe–Si"}, {"frequency_cm-1": 534, "symmetry": "A1g", "kinetic_energy_and_motion": "Si 94%; stretches Si–Si"}, {"frequency_cm-1": 554, "symmetry": "A1g", "kinetic_energy_and_motion": "Si 99%; stretches Si–Si"}], "optical_modes_by_where_symmetry_allows_them": {"Raman": "5A1g + 5Eg", "infrared": "6A2u + 6Eu"}}, "ground_state": {"method": "r²SCAN", "program": "dft", "energy_above_hull_meV_per_atom": 67, "magnetic_order": "ferromagnetic", "kind_of_order_is_decided_in_this_method": false}, "notes_on_the_results": {"notes": ["In r²SCAN the crystal has no gap, so any laser would be in resonance.", "Its stability wasn't tested further by a spectrum from frozen waves.", "The remaining notes are on the crystal's structure and ground state.", "The magnetic order is undecided, since the lowest states are too close to rank with confidence."]}, "run_times": {"this_property": ["r²SCAN finite-difference Γ-point phonons with their ground state (12 atoms, 676 k-points, spin-polarised): 4.5 min on 16 vCPUs (AMD EPYC)."]}}